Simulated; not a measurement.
{"formula": "Y3Ag4Zn4", "space_group": "Immm", "property": "Bader charges", "method": {"name": "r²SCAN, with Bader's analysis of the density", "program": "our DFT code", "known_error": "In our tests on over 100 crystals, our DFT code's and VASP's mean charges of an element differed by 0.01 e in the median, and by about 0.3 e at most, in perchlorates, where our DFT code's match a calculation with all the electrons."}, "notes": ["Sites are numbered by element in the order of the structure's list, and are given only where an element's atoms differ by 0.05 e or more.", "A Bader charge is not an oxidation state: in a salt it's usually smaller, and in an alloy it also counts how the atoms share the space.", "Our own script averages the atoms' charges, and gives any maximum of the density on a bond between two like atoms of a non-metal or metalloid to those atoms.", "Electrons between the atoms, as in an electride, count as an atom's unless the density has a maximum there."], "structure": {"cell": {"a": 3.583, "b": 4.516, "c": 27.447}, "sites": [["Y", "2a", 0, 0, 0], ["Y", "4j", 0.5, 0, 0.3583], ["Ag", "4i", 0, 0, 0.2602], ["Ag", "4j", 0.5, 0, 0.0937], ["Zn", "4i", 0, 0, 0.4542], ["Zn", "4j", 0.5, 0, 0.1881]], "relaxed_in": "r²SCAN", "starting_structure": "a calculated one from the Alexandria database"}, "values": {"mean_charges_e": {"Y": 1.68, "Ag": -0.79, "Zn": -0.47}, "charges_of_unlike_sites_e": {"Ag1": -0.48, "Ag2": -1.09, "Zn1": -0.65, "Zn2": -0.3}, "mean_basin_volumes_Å3": {"Y": 16.7, "Ag": 23.3, "Zn": 19.8}}, "ground_state": {"method": "r²SCAN", "program": "our DFT code", "energy_above_hull_meV_per_atom": 64, "magnetic_order": "none"}, "run_times": {"this_property": ["Our DFT code, r²SCAN single point with Bader charges (11 atoms, 392 k-points): 53 s on 4 vCPUs (AMD EPYC)."]}}